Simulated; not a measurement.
{"formula": "BaGeOF4", "space_group": "Pbcm", "property": "point defect", "of": {"defect": "Al on Ge's site"}, "method": {"name": "HSE06 supercell at one k-point, with the atoms held where r²SCAN left them after a search in PBEsol, and corrected for its size", "program": "VASP 6.6.1, with our DFT code for the band gap and the permittivities, and pydefect 0.10.1 for the correction", "known_error": "Only two deep acceptors' levels were checked, which were 0.06 and 0.13 eV deeper than measured; it binds localised holes less deeply than our study in r²SCAN, by up to 2 eV in the widest gaps."}, "notes": ["Charges from +1 to −1 were calculated, in a supercell of 112 atoms whose images lie 10.7 Å apart. There, at one mean-value k-point, away from Γ, VASP relaxed eight defect structures with PBEsol, and then, with r²SCAN, the best at each charge that the defect held. A relaxation stops, often at its first step in the second functional, once it is predicted to gain under 4 meV more in the first or 8 meV in the second, and that gain is counted. One that runs out of steps may have up to 50 meV left. The size correction (after Kumagai and Oba) uses a static permittivity of 8.7 to 11.4 by axis.", "Only the nearest neighbours are listed, so longer bonds may be left out.", "The remaining notes are on the crystal's structure and ground state.", "The gap of a halide in r²SCAN is typically 25 to 35% too narrow, by our tests."], "caution": "Some of these results are doubtful; see the notes after them.", "values": {"host_band_gap_eV": 6.28, "stable_charges": [0, -1], "further_charges_may_be_stable": true, "transition_levels": [{"charges": "0/-1", "above_valence_band_eV": 1.21, "below_conduction_band_eV": 5.07}]}, "structure": {"cell": {"a": 5.304, "b": 13.34, "c": 5.34}, "sites": [["Ba", "4d", 0.2362, 0.1008, 0.25], ["Ge", "4d", 0.1994, 0.8234, 0.25], ["O", "4c", 0.941, 0.25, 0], ["F", "4d", 0.0809, 0.4093, 0.25], ["F", "4d", 0.4902, 0.2689, 0.25], ["F", "8e", 0.321, 0.5837, 0.517]], "relaxed_in": "r²SCAN", "starting_structure": "a guess, made by putting other elements into another crystal's structure, and relaxing or resizing it with learned potentials"}, "ground_state": {"method": "r²SCAN", "program": "our DFT code", "energy_above_hull_meV_per_atom": 0, "magnetic_order": "none"}, "notes_on_the_results": {"notes": ["VASP then ran HSE06 on two of the defect's structures and on the perfect cell, with the atoms held. Those are the states that were stable in r²SCAN or might become so, and the hybrid hasn't tested any other charge. The valence-band top is the perfect cell's highest level, moved by r²SCAN's step from its k-point to the true top, and the gap of 6.3 eV is HSE06's by our DFT code.", "As the Fermi level rises through the gap, the defect's charge goes from 0 to −1. (0/−1) lies 1.21 eV above the valence-band top and 5.07 eV below the conduction-band bottom. No positive state was found to be stable in the gap (but no starting structure put a second hole into the first one's distortion).", "Counting from the valence-band top, the study from r²SCAN's energies, in the same gap, has (0/−1) at 2.12 eV. That study's energy at a charge of 0 isn't plain r²SCAN's, whose self-interaction tends to spread a carrier. The trapped hole's energy is taken from its orbital, as calculated in the same structure without that carrier.", "At a charge of −1, it has 4 F at 1.77 to 1.87 Å and 2 O at 1.85 Å, where Ge had 4 F at 1.80 to 1.88 Å and 2 O at 1.81 Å. At a charge of 0, with one unpaired electron and 74% of the atoms' spin on one O, it has 4 F at 1.77 to 1.85 Å and 2 O at 1.84 to 1.94 Å, where Ge had 4 F at 1.80 to 1.88 Å and 2 O at 1.81 Å.", "With self-interaction taken out, the study in r²SCAN traps a hole 2.12 eV from the valence-band top, at a charge of 0. Methods can differ by half an eV or more on such a carrier, even on one structure.", "HSE06 often makes so wide a gap too narrow, by a few tenths of an eV or, in the widest, by over 2 eV, so levels may lie further from one edge or both than is given, and one just inside the true gap may be missed."]}, "run_times": {"this_property": ["Our DFT code, r²SCAN single point (28 atoms, 36 k-points): 16 s on 4 vCPUs (AMD EPYC).", "Our DFT code, HSE06 single point with band energies (28 atoms, 18 k-points, bands at 2 k-points): 96 s on 16 vCPUs (Intel Xeon).", "Our DFT code, r²SCAN single point with band energies (28 atoms, 64 k-points, bands at 4 k-points): 31 s on 4 vCPUs (AMD EPYC).", "Our DFT code, r²SCAN DFPT Γ-point phonons, permittivity and Born charges with their ground state (28 atoms, 36 k-points, further k-points of its own for the field's response): 82 s on 16 vCPUs (Intel Xeon).", "pydefect, finite-size charge corrections, 18 runs: 2 to 3 s each on 4 vCPUs, summing to 44 s.", "Its runs, timed or not, include those on the perfect crystal, and the semilocal search for the defect's structures."]}}